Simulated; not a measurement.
{"formula": "VOF", "space_group": "Ama2", "property": "magnetocrystalline anisotropy and orbital moments", "method": {"name": "r²SCAN with spin–orbit coupling, by second variation with a local stand-in for r²SCAN's exchange–correlation kernel in the spins' response", "program": "dft", "known_error": "On insulators with first-row d³ or high-spin d⁵ ions in our tests, it missed the measured anisotropy by up to 0.35 meV per magnetic atom."}, "notes": ["The finest k-mesh has 1,152 points, with 148 empty bands and a smearing of 0.1 eV.", "An element's sites are numbered as they come in the structure.", "The remaining notes are on the crystal's structure and ground state.", "In our tests on oxides, the gap in r²SCAN with a U missed measured ones by 0.5 eV on average, and was about as often too wide as too narrow.", "r²SCAN+U can choose the wrong magnetic order, or give one to a crystal that really has none."], "caution": "Some of these results are doubtful; see the notes after them.", "structure": {"cell": {"a": 12.301, "b": 6.564, "c": 6.537}, "sites": [["V", "4a", 0, 0, 0], ["V", "4b", 0.25, 0.0073, 0.0604], ["V", "8c", 0.1244, 0.4687, 0.0302], ["O", "4a", 0, 0, 0.7125], ["O", "4b", 0.25, 0.4923, 0.8461], ["O", "8c", 0.1243, 0.1829, 0.0295], ["F", "4a", 0, 0, 0.3208], ["F", "4b", 0.25, 0.4757, 0.2415], ["F", "8c", 0.1255, 0.2905, 0.5286]], "relaxed_in": "r²SCAN+U (U = 1 eV on V)", "starting_structure": "a calculated one from the Alexandria database"}, "values": {"anisotropy_constant_MJ_per_m3": null}, "ground_state": {"method": "r²SCAN+U", "program": "dft", "energy_above_hull_meV_per_atom": 8, "magnetic_order": "ferromagnetic"}, "notes_on_the_results": {"notes": ["None of the figures below is given as a value, since r²SCAN loses the gap that the crystal has in its ground state.", "Spin–orbit coupling is added to the collinear state by second variation. In r²SCAN the spin moments within atomic spheres are V1 1.53, V2 1.47, V3 1.54, O1 −0.05, O2 −0.06, O3 −0.06 μB. This calculation leaves out the U, so its moments and gap differ from the ground state's. The net spin moment gives μ₀M = 0.71 T.", "The easiest direction comes out as a. Spins along c cost 0.0154 meV per magnetic atom more, and along b, the hardest, 0.0174. The barrier between the first two is K = 0.075 MJ/m³, to within about 0.002 from the k-points and their smearing.", "Orbital moments within atomic spheres, in second variation, with the spins along a and then along c, and positive where parallel to the atom's spin: V1 −0.025 and −0.036; V2 −0.033 and −0.039; V3 −0.026 and −0.020 μB.", "The remaining notes are on the crystal's structure and ground state.", "The crystal lies 8 meV per atom above another structure of this formula, one from our own calculations in space group Pmn2_1."]}, "run_times": {"this_property": ["r²SCAN single point with force-theorem magnetic anisotropy, 3 runs (24 atoms, spin-polarised): from 72 s (64 k-points) to 17 min (144 k-points, 1,152-point k-mesh for the non-self-consistent bands) on 16 vCPUs (AMD EPYC), summing to 20 min.", "pymatgen, Ewald sums of magnetic dipoles: 1 s on 4 vCPUs (Intel Xeon).", "Together these used 5.4 vCPU-hours."]}}